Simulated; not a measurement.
{"guest": "Zr", "face": "θ-CuAl₂(001)", "about": "Zr in place of Al, from the face inwards. That bears on whether it gathers at the face of a growing film of CuAl2, or is buried in it. The face was cut from the crystal with a = 6.04, c = 4.87 Å, with Al outermost.", "method": "Plane-wave PAW DFT in VASP 6.6.1, with its usual datasets at 450 eV. rev-vdW-DF2 made the structures, from the proposals of the learned potential PET-MAD. RPBE, BEEF-vdW and r²SCAN+rVV10 are single points on those, with all lengths scaled to each one's own lattice. The face is an ideal one, in a small cell with no other defect, and energies are electronic unless they say otherwise. The slab is Al48Cu20, 11.9 Å thick with its lowest 24 atoms held, in a cell of 0.73 nm² by 25.7 Å. Its k-mesh is 3×3 for structures and 4×4 shifted for energies, which are extrapolated from a Gaussian smearing of 0.2 eV, and have a dipole correction. The slab's runs have no spin, and each state was tested for a magnet from one start in rev-vdW-DF2. Against rev-vdW-DF2's, lengths are +1.1% in RPBE, +0.4% in BEEF-vdW, -1.1% in r²SCAN+rVV10. The guest is counted from solid Zr, and the atom that it replaces from solid Al, which needn't be in equilibrium with this compound.", "search": "One Al atom was replaced in each of 3 of its planes. At each site, PET-MAD relaxed 32 starts up to 1.5 Å off the site, and DFT the lowest one or two that stayed within 2.4 Å of it and left the other atoms on theirs. Any structure in which whole planes of the film had slid was set aside, even if lower, since these values are for the unfaulted film. The guest may be lower between the atoms, on top of the face, or where a neighbour has filled the site, none of which is sought here, and nor is any barrier.", "known_errors": ["Our check against measurements, mostly quoted ones, had only lone atoms in pure metals, with no halogen and only two on a lattice site. It added the interstitials' zero-point energies. For the deepest H's energy against the enthalpy of solution in the bulk, in 14 cases (H), rev-vdW-DF2 was off by a mean 0.11 eV (24% of their mean size), and by 21% in the changes between them, which met our mark. The first figure is 42% in RPBE, 52% in BEEF-vdW and 23% in r²SCAN+rVV10. For the face's state against the deepest, beside the enthalpy of segregation, in 15 cases (C, S, Si and H), rev-vdW-DF2 was off by a mean 0.29 eV (23% of their mean size), and by 56% in the changes between them, which missed our mark. The first figure is 25% in RPBE, 25% in BEEF-vdW and 30% in r²SCAN+rVV10. Those on a lattice site were off by 0.70 eV (50%) and 0.75 eV (79%), against measurements that we had marked beforehand as weak.", "In random samples, the differences between a case's states and tops moved by a mean 0.01 eV (1% of their mean size) and at most 0.10 eV, in 174 cases, with two more k-points each way in rev-vdW-DF2. Lone atoms' formation energies then moved by a mean 0.01 eV (1% of their mean size) and at most 0.14 eV, in 171 cases. The Bader charges' grid wasn't tested.", "Our DFT code, a second code with its own datasets, differed on the energies between states and tops by a mean 0.02 eV (1% of their mean size) and at most 0.14 eV, in 122 cases, and in r²SCAN+rVV10 by a mean 0.02 eV (1% of their mean size) and at most 0.15 eV, in 122 cases. It didn't repeat the formation energies.", "On lattice sites, a larger slab moved those differences in rev-vdW-DF2 by a mean 0.11 eV (13% of their mean size) and at most 0.53 eV, in 18 cases, and the formation energies by a mean 0.09 eV (5% of their mean size) and at most 0.59 eV, in 20 cases.", "Between the atoms, a larger slab moved those differences in rev-vdW-DF2 by a mean 0.08 eV (4% of their mean size) and at most 0.37 eV, in 9 cases, and the formation energies by a mean 0.05 eV (4% of their mean size) and at most 0.20 eV, in 9 cases.", "With three times the starts, on the same potential, 1 of 119 states and 1 of 15 tops were new or over 0.05 eV lower."], "sites": [{"site_under_the_outermost_atoms_Å": 0.0, "the_guest_lies": "in the site", "formation_energy_eV": {"rev-vdW-DF2": -0.12, "RPBE": -0.2, "BEEF-vdW": -0.24, "r²SCAN+rVV10": -0.32, "range": "0.20 eV, 91% of their mean size", "signs": "agree"}, "energy_over_that_at_4.7_Å_eV": {"rev-vdW-DF2": 0.4, "RPBE": 0.31, "BEEF-vdW": 0.34, "r²SCAN+rVV10": 0.3, "range": "0.10 eV, 30% of their mean size", "signs": "agree"}, "in_rev-vdW-DF2": {"move_off_the_site_Å": 0.73, "height_over_the_clean_face's_outermost_atoms_Å": 0.04, "nearest_neighbours_Å": {"Cu": [2.79, 2.79], "Al": [2.81, 2.81, 2.82, 3.02, 3.03, 3.05]}, "bader_charge_e": 0.92, "largest_move_of_a_film_atom_Å": 1.05, "it_and_its_neighbours_Å": "Zr 0.00 0.00 0.04; Cu -1.43 -2.18 -0.93; Cu -1.43 2.18 -0.93; Al 2.75 0.01 0.60; Al 0.64 -1.36 -2.34; Al 0.64 1.36 -2.34; Al 0.73 2.93 0.14; Al 0.72 -2.94 0.14; Al -2.11 0.00 -2.16"}}, {"site_under_the_outermost_atoms_Å": 2.3, "the_guest_lies": "in the site", "formation_energy_eV": {"rev-vdW-DF2": -0.27, "RPBE": -0.27, "BEEF-vdW": -0.3, "r²SCAN+rVV10": -0.34, "range": "0.07 eV, 24% of their mean size", "signs": "agree"}, "energy_over_that_at_4.7_Å_eV": {"rev-vdW-DF2": 0.24, "RPBE": 0.25, "BEEF-vdW": 0.28, "r²SCAN+rVV10": 0.28, "range": "0.04 eV, 15% of their mean size", "signs": "agree"}, "in_rev-vdW-DF2": {"move_off_the_site_Å": 0.13, "height_over_the_clean_face's_outermost_atoms_Å": -2.2, "nearest_neighbours_Å": {"Cu": [2.7, 2.7, 2.7, 2.7], "Al": [2.86, 2.89, 2.94, 3.02, 3.03, 3.08, 3.08, 3.12, 3.12, 3.22, 3.22]}, "bader_charge_e": 1.08, "largest_move_of_a_film_atom_Å": 0.33, "it_and_its_neighbours_Å": "Zr 0.00 0.00 -2.20; Cu -0.79 2.25 -3.46; Cu -0.79 -2.25 -3.46; Cu -0.68 -2.17 -0.75; Cu -0.68 2.17 -0.74; Al 2.86 0.00 -2.26; Al -1.83 0.00 0.04; Al -1.57 0.00 -4.69; Al 1.56 1.31 0.03; Al 1.56 -1.33 0.03; Al 1.31 1.35 -4.64; Al 1.31 -1.34 -4.64; Al -2.80 -1.37 -2.28; Al -2.80 1.38 -2.27; Al 1.40 2.90 -2.24; Al 1.40 -2.90 -2.25"}}, {"site_under_the_outermost_atoms_Å": 4.7, "the_guest_lies": "in the site", "formation_energy_eV": {"rev-vdW-DF2": -0.52, "RPBE": -0.52, "BEEF-vdW": -0.58, "r²SCAN+rVV10": -0.63, "range": "0.11 eV, 20% of their mean size", "signs": "agree"}, "in_rev-vdW-DF2": {"move_off_the_site_Å": 0.64, "height_over_the_clean_face's_outermost_atoms_Å": -4.68, "nearest_neighbours_Å": {"Cu": [2.83, 2.84, 2.85, 2.85], "Al": [2.84, 2.91, 2.91, 2.98, 2.98, 3.04, 3.05, 3.08, 3.13]}, "bader_charge_e": 1.04, "largest_move_of_a_film_atom_Å": 0.77, "it_and_its_neighbours_Å": "Zr 0.00 0.00 -4.68; Cu 1.36 -2.19 -5.86; Cu 1.36 2.19 -5.86; Al -2.84 0.00 -4.59; Cu 1.31 -2.17 -3.37; Cu 1.31 2.17 -3.37; Al -0.73 -1.36 -7.15; Al -0.73 1.36 -7.15; Al -0.83 1.35 -2.16; Al -0.83 -1.34 -2.15; Al -0.79 -2.94 -4.64; Al -0.79 2.94 -4.64; Al 2.03 0.00 -6.99; Al 1.97 0.00 -2.24"}}], "run_times": ["rev-vdW-DF2 single points on a crystal at several volumes in VASP, 3 runs (1 to 6 atoms): 289 to 532 s each on 16 vCPUs (AMD EPYC, Intel Xeon).", "RPBE single points on a crystal at several volumes in VASP, 3 runs (1 to 6 atoms): 19 to 125 s each on 16 vCPUs (AMD EPYC, Intel Xeon).", "BEEF-vdW single points on a crystal at several volumes in VASP, 3 runs (1 to 6 atoms): 347 to 625 s each on 16 vCPUs (AMD EPYC, Intel Xeon).", "r²SCAN+rVV10 single points on a crystal at several volumes in VASP, 3 runs (1 to 6 atoms): 100 to 693 s each on 16 vCPUs (AMD EPYC).", "a search with the learned potential PET-MAD, 4 runs (68 atoms): 65 to 147 s each on 16 vCPUs (AMD EPYC).", "rev-vdW-DF2 relaxation of a slab in VASP, with the learned potential PET-MAD choosing the steps, 6 runs (68 atoms): 670 to 2,074 s each on 16 vCPUs (AMD EPYC, Intel Xeon).", "rev-vdW-DF2 single point on a slab in VASP, with Bader's charges by critic2, 4 runs (68 atoms): 421 to 517 s each on 16 vCPUs (AMD EPYC, Intel Xeon).", "RPBE, BEEF-vdW and r²SCAN+rVV10 single points on a slab in VASP, 4 runs (68 atoms): 1,999 to 2,602 s each on 16 vCPUs (AMD EPYC).", "rev-vdW-DF2 test for spin in VASP, 4 runs (68 atoms): 1,324 to 8,466 s each on 16 vCPUs (AMD EPYC, Intel Xeon)."]}